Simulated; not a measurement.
{"formula": "Y6Ir5Au", "space_group": "Cmmm", "property": "Mössbauer parameters", "of": {"nucleus": "193Ir"}, "method": {"name": "r²SCAN", "program": "dft", "known_error": "These runs use the DFT code's usual PAW data, as the ground state did."}, "notes": ["The hyperfine field rests on the calculated magnetic order, leaves out its orbital and dipolar parts, which can be as large, and isn't given as a value. It has hardly been tested at this nucleus, and may be several times off.", "Spin–orbit coupling is left out, which can move the gradients at and beside Ir and Au. In our tests it moved some heavy elements' by next to nothing, and Bi's in Bi₂Se₃ by over half.", "The gradients are those of the magnetic state, whose order, uneven filling of the orbitals or slight distortion can give a site a gradient or an asymmetry that the structure's symmetry forbids.", "Where the asymmetry is near 1, the signs and Vzz's axis say little.", "The remaining notes are on the crystal's structure and ground state.", "The magnetic orders were compared without spin–orbit coupling, which is strong on Ir, and can change which is lowest."], "caution": "Some of these results are doubtful; see the notes after them.", "structure": {"cell": {"a": 4.878, "b": 14.633, "c": 6.872}, "sites": [["Y", "4k", 0, 0, 0.244], ["Y", "8n", 0, 0.3306, 0.2479], ["Ir", "2b", 0.5, 0, 0], ["Ir", "4i", 0, 0.1663, 0], ["Ir", "4j", 0, 0.1662, 0.5], ["Au", "2c", 0.5, 0, 0.5]], "relaxed_in": "r²SCAN", "starting_structure": "a calculated one from the Alexandria database"}, "values": {"sites": {"Ir1": {"isomer_shift_mm_per_s": 1.59, "quadrupole_splitting_mm_per_s": -0.46, "Vzz_1e21_V_per_m2": -2.59, "asymmetry": 0.96, "Vzz_axis": "along b", "contact_hyperfine_field_T": null}, "Ir2": {"isomer_shift_mm_per_s": 1.41, "quadrupole_splitting_mm_per_s": -0.33, "Vzz_1e21_V_per_m2": -1.97, "asymmetry": 0.73, "Vzz_axis": "along c", "contact_hyperfine_field_T": null}, "Ir3": {"isomer_shift_mm_per_s": 1.62, "quadrupole_splitting_mm_per_s": -0.25, "contact_hyperfine_field_T": null}}, "mean_isomer_shift_mm_per_s": 1.53}, "ground_state": {"method": "r²SCAN", "program": "dft", "energy_above_hull_meV_per_atom": 13, "magnetic_order": "ferromagnetic", "kind_of_order_is_decided_in_this_method": false}, "notes_on_the_results": {"notes": ["The parameters are for atoms at rest. Velocities are for the γ ray of 73 keV. The splitting has the sign of eQVzz, for the ground level's tabulated quadrupole moment Q of +751 mb (Stone, IAEA, INDC(NDS)-0833, 2021). A site's number counts its element's sites in the structure's order.", "At Ir1, a coarser mesh of k-points changes the quadrupole splitting by 0.04 mm/s.", "At Ir1 the calculation gives a contact hyperfine field of +80.7 T, counted as positive along the crystal's net spin moment.", "At Ir2, a coarser mesh of k-points changes the quadrupole splitting by 0.02 mm/s.", "At Ir2 the calculation gives a contact hyperfine field of +105.7 T, counted as positive along the crystal's net spin moment.", "At Ir3, a coarser mesh of k-points changes the quadrupole splitting by 0.09 mm/s.", "So its gradient, in 10²¹ V/m², isn't given as a value: Vzz = −1.61 along c and η = 0.30.", "At Ir3 the calculation gives a contact hyperfine field of +36.0 T, counted as positive along the crystal's net spin moment.", "By Löwdin's projections in the DFT code, Ir1's d orbitals hold 8.17 electrons, and dxy + dx²−y² − (dxz + dyz)/2 − dz² is +0.02, with z along the axis of Vzz; Ir2's d orbitals hold 8.13 electrons, and dxy + dx²−y² − (dxz + dyz)/2 − dz² is 0.00, with z along the axis of Vzz; Ir3's d orbitals hold 8.18 electrons, and dxy + dx²−y² − (dxz + dyz)/2 − dz² is +0.06, with z along the axis of Vzz. These counts move charge from anions to cations, so they compare only between sites with like neighbours, and to about 0.03 electron. A positive imbalance makes Vzz more positive, but uneven p orbitals, which aren't counted, often outweigh it.", "The isomer shift is against Ir metal, from the density at the nucleus by a straight line that is fitted to the measured shifts of 7 sites. So few sites make the known error itself unsure, and five of them are complex ions, which we calculated in salts of our own choice.", "The remaining notes are on the crystal's structure and ground state.", "The magnetic order is undecided, since the lowest states are too close to rank with confidence. DFT often gives a metal weak moments that the real one lacks, so this one's may not be real."]}, "run_times": {"this_property": ["r²SCAN single point with electric field gradients, 3 runs (12 atoms, 756 k-points, spin-polarised): 76 to 99 s each on 16 vCPUs (Intel Xeon), summing to 4.4 min.", "r²SCAN search for the lowest filling of the orbitals with electric field gradients (12 atoms, 756 k-points, spin-polarised): 2.9 min on 16 vCPUs (Intel Xeon).", "r²SCAN single point with electric field gradients on a coarser k-mesh as a check (12 atoms, 420 k-points, spin-polarised): 6.8 min on 4 vCPUs (Intel Xeon).", "r²SCAN single point (12 atoms, 420 k-points, spin-polarised): 33 s on 16 vCPUs (AMD EPYC).", "Together these used 2.6 vCPU-hours."]}}